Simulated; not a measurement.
{"fragment": "SiH3", "formula": "SiH3", "covered_by": "Cl*, 12 in the cell, or 8.9 a nm²", "face": "Mo₃Si(110)", "about": "Part of a network of reactions for the thermal atomic layer deposition of Mo3Si on itself. The slab was cut from the crystal at rev-vdW-DF2's lattice (a = 4.891 Å), and is 6.7 Å thick, with its lowest 44% of atoms held and Si outermost. In rev-vdW-DF2 it had the lowest surface energy of 15 endings of 5 low-index faces that aren't polar, each in its smallest cell, at chemical potentials midway between those of the film's equilibria with its two neighbouring solids. In rev-vdW-DF2's tests of this slab with Cl, CO and an adatom, a finer k-mesh than the energies' moved an energy of adsorption by up to 0.008 eV (0.5%), a wider cell (where the site was the same) by 0.005 eV (0.3%), and more held layers by 0.05 eV (3.1%), where the percentages are of those energies' mean size.", "method": "Plane-wave PAW DFT in our DFT code. rev-vdW-DF2 made the structures and vibrations, from starts that learned potentials proposed, and r²SCAN+rVV10, optB88-vdW and RPBE are single points on those structures. optB88-vdW is close kin to rev-vdW-DF2, so their agreement shows little. RPBE has no dispersion, so it binds large fragments too weakly, to the slab and to each other. A star marks what is adsorbed. Energies are electronic, with no zero-point energy unless they say so. PET-MAD ran with D3 dispersion. The slab is Mo48Si24, with its lowest 32 atoms held, in a cell of 1.35 nm² by 22.5 Å, with a dipole correction. Its k-mesh is 2×2 shifted for structures and 3×3 shifted for energies, which are extrapolated from a Gaussian smearing of 0.2 eV. Each energy had a search for lower electronic states. rev-vdW-DF2's also tested for a magnet, and the other methods have spin only where it found one. In a bond or a structure the slab's atoms are marked (s) and the layer's (l), and z is from the slab's highest atom under the layer alone. Atoms count as bonded within 1.22 times the sum of their covalent radii plus 0.1 Å, and hollows of different stacking aren't told apart. Wavenumbers are with the slab held still, so by the reduced mass the stretch of a bond to one of its atoms is too low, by up to about half where that atom is much the lighter. The layer is held still too, so the stretch of a heavy atom's bond to one of its light atoms can be several times too low. The layer's copies are spectators, and whatever the equation names is added to them. Every structure has that same count, which stay whole on the slab but are arranged anew, and its energy is taken against the layer alone, as its own search arranged it, which needn't be the lowest way. What is added can squeeze the spectators into the rest of a small cell, which can cost more than on a wide face at this coverage. Only a metal atom that is added, bare or in a complex, may bond to spectators, and not if one of its ligands is their like. Any other bond to one counts as another species, and so as another step. Whether such a layer would form, or last at a process's temperature, isn't tested here.", "the_layer_alone_in_rev-vdW-DF2": {"copies_by_their_bonds": {"Cl to 1 Mo": 4, "Cl to 1 Si": 4, "Cl to 1 Mo and 1 Si": 4}}, "known_errors": ["Against 9 binding energies of H, O and small molecules on Ru, Rh and Ir, derived from measurements, the mean absolute error was 0.33 eV (29% of the mean size) in rev-vdW-DF2, 0.49 (43%) in r²SCAN+rVV10, 0.33 (29%) in optB88-vdW and 0.29 (25%) in RPBE. In rev-vdW-DF2, all of them were too strong. RPBE's error is mostly that of NH₃ and two alkanes, which it binds too weakly or not at all. In rev-vdW-DF2, 7 differences between them of over 0.2 eV (0.61 on average) were 25% off, and 100% had the right sign. So rev-vdW-DF2 missed our pass mark (0.2 eV and 25%, with differences under 50% off and 85% right in sign). Trends between faces are barely tested. No measured case had a halogen, a precursor or a large ligand, or was on Mo or a compound.", "That check is of clean faces. Among spectators only two values were checked, water's binding among O on Ru and CO's barrier to burning among O on Rh (with 0.44 of a layer, against the measured 0.5), and the mean absolute error was 0.18 eV (20% of the mean size) in rev-vdW-DF2, 0.33 (37%) in r²SCAN+rVV10, 0.18 (21%) in optB88-vdW and 0.27 (30%) in RPBE. These are too few for a pass.", "A lower arrangement may exist. A fragment that is no step's reactant has seldom had such a start.", "Of 161 random states and tops on covered faces, a search twice as long from another seed found one lower by over 0.1 eV for 29 (18%), by 1.12 eV at most, and only a higher one for 25. It found one for 1 of the 2 that had none.", "In 14 random cases with no spin in the narrower cells, VASP's r²SCAN+rVV10 gave the saddles' heights over their two ends within 0.008 eV of this program's on average (1.0% of their mean size), and 0.04 eV at worst."], "search": "The learned potential PET-MAD relaxed 64 starts, and then 32 changes to the lowest. Some were set aside, as a spectator rose out of contact with the slab (13 starts); it bonded to a spectator (10 starts); it broke up (1 start). Another learned potential relaxed the lowest again. DFT relaxed 5 of the proposed structures.", "reaction": "SiH4(g) → SiH3* + 0.5 H2(g)", "its_energy_eV": {"covered": {"rev-vdW-DF2": 0.61, "r²SCAN+rVV10": 0.6, "optB88-vdW": 0.71, "RPBE": 1.58, "range": "0.98 eV, 112% of their mean size (0.11 eV without RPBE)", "signs": "agree"}, "clean": {"rev-vdW-DF2": -1.18, "r²SCAN+rVV10": -1.31, "optB88-vdW": -0.98, "RPBE": -0.67}}, "rise_from_the_clean_face_eV": {"rev-vdW-DF2": 1.79, "r²SCAN+rVV10": 1.91, "optB88-vdW": 1.69, "RPBE": 2.25, "range": "0.56 eV, 29% of their mean size (0.22 eV without RPBE)", "signs": "agree"}, "in_rev-vdW-DF2": {"bonded": "Si to 1 Si", "bonded_on_the_clean_face": "Si to 2 Mo and 2 Si; H to 1 Mo (×2)", "bonds_to_the_slab_Å": {"Si1–Si(s)": [2.39]}, "own_bonds_Å": {"Si1–H2": 1.49, "Si1–H3": 1.49, "Si1–H4": 1.49}, "bader_charge_e": 0.23, "bader_charges_e": {"Si1": 2.12, "H2": -0.62, "H3": -0.63, "H4": -0.64}, "work_function_eV": {"the_layer_alone": 5.84, "with_it": 5.57}, "wavenumbers_cm-1": "128 134 259 301 494 495 815 891 934 2161 2184 2199", "to_the_nearest_spectators_Å": ["H4–Cl(l) 2.78", "H3–Cl(l) 2.90", "Si1–Cl(l) 3.04"], "structure_Å": "Si1 0.00 0.00 2.29; H2 -0.11 1.27 3.05; H3 -0.94 -1.04 2.80; H4 1.39 -0.52 2.40; Si(s) -0.44 0.29 -0.05; Cl(l) 3.83 -1.79 2.02; Cl(l) -3.32 -2.05 1.47; Cl(l) -2.69 1.26 1.65"}, "run_times": ["a search for a fragment's layers with the learned potential PET-MAD (92 atoms): 3,029 s on 16 vCPUs (AMD EPYC).", "anneals by molecular dynamics, and relaxations with a learned potential, and not DFT (84 atoms): 100 s on one shared H100.", "relaxations with a learned potential, and not DFT, 2 runs (84 to 88 atoms): 2 s each on one shared H100.", "rev-vdW-DF2 relaxation of a slab in our DFT code, 10 runs (84 to 88 atoms): 75 to 321 s each on 16 vCPUs (AMD EPYC, Intel Xeon).", "rev-vdW-DF2 single point on a slab in our DFT code, with a search for lower electronic states, 3 runs (84 to 88 atoms): 25 to 274 s each on 16 vCPUs (AMD EPYC).", "a search for a fragment's poses with the learned potential PET-MAD (76 atoms): 140 s on 16 vCPUs (AMD EPYC).", "a search for a fragment's poses among spectators with the learned potential PET-MAD (88 atoms): 286 s on 16 vCPUs (AMD EPYC).", "r²SCAN+rVV10 single point on a slab in our DFT code, with a search for lower electronic states, 2 runs (84 to 88 atoms): 113 to 117 s each on 16 vCPUs (AMD EPYC).", "optB88-vdW single point on a slab in our DFT code, with a search for lower electronic states, 2 runs (84 to 88 atoms): 48 to 56 s each on 16 vCPUs (AMD EPYC).", "RPBE single point on a slab in our DFT code, with a search for lower electronic states, 2 runs (84 to 88 atoms): 41 to 109 s each on 16 vCPUs (AMD EPYC).", "rev-vdW-DF2 force constants of an adsorbate by finite differences in our DFT code (88 atoms): 577 s on 16 vCPUs (Intel Xeon)."]}